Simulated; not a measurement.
{"formula": "MgCdS2", "space_group": "P-4m2", "property": "spin–orbit splittings at the band edges", "method": {"name": "r²SCAN with spin–orbit coupling", "program": "dft", "known_error": "In our tests on 11 semiconductors with no atom heavier than tellurium, r²SCAN's split-off energies were typically 5% under the measured ones (in Carrier and Wei, arXiv:cond-mat/0403409), while its gaps are usually too narrow, and its spin splittings have had only one test against measurement (Sakano et al., arXiv:1205.3005)."}, "notes": ["The bands, and so the gap, were made self-consistent with spin–orbit coupling, with no atom moved.", "The remaining notes are on the crystal's structure and ground state.", "The gap in r²SCAN is typically 20 to 30% too narrow, by our tests."], "structure": {"cell": {"a": 4.084, "c": 11.513}, "sites": [["Mg", "2g", 0, 0.5, 0.1194], ["Cd", "2g", 0, 0.5, 0.6309], ["S", "1a", 0, 0, 0], ["S", "1d", 0, 0, 0.5], ["S", "2f", 0.5, 0.5, 0.2376]], "relaxed_in": "r²SCAN", "starting_structure": "a calculated one from the Alexandria database"}, "values": {"r²SCAN_gap_without_the_coupling_eV": 2.48, "r²SCAN_gap_with_the_coupling_eV": 2.46, "valence_top_at": "Γ", "conduction_bottom_at": "Γ", "valence_spin_splitting_meV": 0, "valence_spin_splitting_coefficient_α_eV_Å": "under 0.05", "conduction_spin_splitting_meV": 0, "conduction_spin_splitting_coefficient_α_eV_Å": "under 0.05"}, "ground_state": {"method": "r²SCAN", "program": "dft", "energy_above_hull_meV_per_atom": 19, "magnetic_order": "none"}, "notes_on_the_results": {"notes": ["Without the coupling, the valence edge at Γ has three levels within 140 meV. With it, the second pair of levels there lies 26 meV lower than the first, and the third 162 meV lower. The closest fit to one threefold level has a split-off energy of 48 meV. That doesn't count as a value, since unrelated levels can fit so small an energy by chance.", "Without the coupling, the conduction edge isn't a threefold level that lies clear of the other bands, so it gets no split-off energy.", "Spins at the valence edge: the band's two branches lie within 1 meV of each other. Near Γ they have no splitting that is linear in k, or one with a coefficient under 0.05 eV Å. The fit gives about 0.045, which is too small to be resolved here.", "Spins at the conduction edge: the band's two branches lie within 1 meV of each other. Near Γ they have no splitting that is linear in k, or one with a coefficient under 0.05 eV Å."]}, "run_times": {"this_property": ["r²SCAN+SOC single point with band energies (8 atoms, 50 k-points, with a search for the band edges over many further k-points): 25 s on 16 vCPUs (AMD EPYC)."]}}